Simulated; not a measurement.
{"film": "Ru", "face": "Ru(10-11)", "precursor": "Ru(Me-amd)2(CO)2", "co_reactants": ["O2"], "abbreviations": {"HMe-amd": "N,N'-dimethylacetamidine, C4H10N2", "Me-amd": "N,N'-dimethylacetamidinate, C4H9N2"}, "about": "A calculated cycle of thermal atomic layer deposition (ALD), in growth on one face of the film itself, so it says nothing of nucleation on another material. Its values are calculated, and use a measurement only where they say so. The precursor and the process may never have been tried, and volatility wasn't calculated. * marks an adsorbed species, (g) a gas and (s) a solid. Formulas show which atoms are joined, and no multiple bonds.", "caveat": "In rev-vdW-DF2's tests of this slab with Cl, CO and an adatom, a finer k-mesh than the energies' moved an energy of adsorption by up to 0.02 eV (1.0%), a wider cell (where the site was the same) by 0.008 eV (0.4%), and more held layers by 0.09 eV (4.8%), where the percentages are of those energies' mean size.", "series": ["Thermal ALD on Ru(10-11) with O2, in which the metal's precursor changes", "Thermal ALD on Ru(10-11) from Ru(Me-amd)2(CO)2, in which the co-reactant changes", "Thermal ALD from Ru(Me-amd)2(CO)2 and O2, in which the film or its face changes"], "conditions": "Ru(Me-amd)2(CO)2 at 10 Pa for 2 s, then O2 at 100 Pa for 10 s, each followed by 5 s in vacuum.", "method": {"slab": "The slab was cut from the crystal at rev-vdW-DF2's lattice (a = 2.711, c = 4.276 Å), and is 6.5 Å thick, with its lowest 50% of atoms held. In rev-vdW-DF2 its surface energy is 10% above that of the lowest face that was tried, (0001).", "dft": "Plane-wave PAW DFT in our DFT code. Each adsorbed fragment and each step was calculated alone on a slab about 11 to 14 Å wide. Learned potentials proposed poses and paths, and rev-vdW-DF2 gave the structures and the adsorbates' harmonic vibrations. r²SCAN+rVV10, optB88-vdW and RPBE are single points on those. optB88-vdW is close kin to rev-vdW-DF2, so their agreement shows little. RPBE has no dispersion, and can leave a molecule unbound on those structures, which acts as a false barrier to its landing, so its kinetics means little for bulky precursors.", "network": "The steps were listed by rule: the loss of each ligand, the scissions of small fragments, chosen transfers of H and of ligands, and the ways to volatile products. A step outside that list may be faster. A metal complex or silane that any of our cycles doses is taken only in the pose in which it lands, even where a step makes it on the face. Some have a form that is lower by 0.2 to about 2 eV, so such a step can be far too slow. A larger ligand breaks down only by the one or two routes that a rough search with the learned potential PET-MAD found easiest, and takes H in one order. That choice matters: for one Ru precursor, adding other cycles' carbon fragments cut the growth 7 to 600 times, and the precursor's own deposition thousands of times.", "rates": "Harmonic transition-state theory, on the adsorbates' own modes less a saddle's lowest, with those under 50 cm⁻¹ raised to that, and ideal gases with their full entropy. There's no tunnelling, and equivalent paths count once. Diffusion and a molecule's landing in its adsorbed state are assumed to have no barrier. An atom joins or leaves a solid, with no barrier, as a bare adatom. On a flat face a lone one usually lies well above the solid, so the last ligand may leave more easily at a real step or island. A metal atom can also do so with one of the face's O, as at a kink, and in a further run with one halogen. Either can give etching, which may or may not be real. Where DFT's layers of a compound film's own elements, or of Al or Zn, gather into islands, atoms also pass straight between those and the solids, which can speed etching as well as growth, though a step's values are a lone adatom's. Other atoms first have to leave theirs.", "simulation": "Our own mean-field rate equations, with 15 sites a nm² and nothing fitted to measurements, ran from the clean face for up to 100 cycles. Residues can go on building up for thousands, so even a growth that isn't marked as still changing may later fall, or stop. By-products never return, one with a metal, Si or B but no C or H leaves no faster than its vapour pressure in that functional allows (where it isn't also a reactant, and the calculated solids and 100 Pa of O2 can make it up; RPBE's is often many powers of ten above the others', and can give false etching), and the face keeps its structure. In a cycle, residues stay on top and block the face, and a solid that their chemical potentials favour is only noted. The precursor was also run by itself, on the steps that all its cycles on this face share, and once more with its metal's carbides, nitrides, oxides and phosphides free to grow and one atomic layer of the film within reach. Any carbon of its own can also become graphite, with no barrier, in a third such run, and in no other. In those three its own O, and its N except on a nitride, are crowded as its other fragments are. No other solid has a surface of its own, so the model can miss the growth of an oxide that ends a real window. The cycles ended sooner only where they repeated exactly, or were very slow to integrate. Any others are marked as still changing if their deposit varied by over 5% plus 0.005 atoms a nm² in the last 30, unless they swing. A swing's mean can depend on the time steps. Bare foreign adatoms that are under 1e-20 a site name no solid, unless the face also holds islands of them, or bare carbon chains.", "crowding": "A fragment's binding weakens as in DFT's layers of it, or of one with the same two or more atoms other than H, and steeply beyond the densest, which a small cell can make too sharp for a large ligand. Any other, and NH3, is raised by the layer's spreading pressure times its van der Waals footprint, and if it's volatile by at most its binding. Any attraction in DFT's layers is left out, unless single atoms gather into islands. A gas with a calculated vapour pressure counts as volatile above 1e-4 Pa, a sharp switch that can itself start or stop the growth. Only this cycle's own layers lend their curves, so another cycle on this face may crowd the same fragment differently. A molecule that may lie on top of the layer takes almost no room, so one that evaporates slowly can pile up past a layer. A metal complex's saddle is raised as its reactants are, and any other by the mean of its two sides. There are no hydrogen bonds between unlike species, so NH3 and H2O are hindered too much. In 5678 of our rev-vdW-DF2 calculations of a fragment or a saddle in a layer of another, made after this rule was chosen, the mean rise was 0.52 eV, and 0.80 eV by this rule, whose mean error was 0.50 eV (77% of the rises' mean size). 40% of those layers were of O, CO, Cl or F, and 75% on pure metals. A full layer can jam, since a step's products need their whole size in it, which can give a false lack of growth. Growth can be very sensitive to those sizes: making one residue 7% smaller cut one cycle's a hundredfold, and giving fragments that differ only in H their own sizes, in place of one, moved some onsets by over 200 K, in several functionals alike. The model also assumes that H crowds only H, that bare metal atoms crowd only each other, that a co-reactant's own O, N, halogen, Si, B, Al or Zn species crowd only each other (but for O beside a halide or oxide precursor), and that all the rest crowd each other. In DFT's layers those groups do crowd each other. The assumption stands in for a real layer's defects and for reactions on top of it, so the groups' amounts can add up to more than a real face holds. One further run has a single group. Where a layer was calculated in two cells, and its lone fragment binds more strongly in the wider one than in the narrower, that gain is left out, as is any smaller repulsion. Here an adsorbed metal atom with two or more O and nothing else is crowded as those O are, since by its footprint it would take the place of a layer of O. DFT's few cells of such oxides among O crowd them less than that, so their escape may be underestimated."}, "checks_against_measurements": ["This model missed our pass mark against published processes (70% of each outcome right, and temperatures within 50 K, better than guessing their median and 75% in order). So did an earlier version, whose cases guided its changes. It ran at its own doses, on flat faces, and is fitted to no case, but wasn't built blind to any. Growth counted, self-limited or not, at any temperature that the paper tried, unless one foreign solid stayed favoured. The figures are rev-vdW-DF2's. Its new cases are too few for a pass. Of 6 processes that grew the metal, it grew it in 3, but all of those are just old cases with one more dose. In 6 that grew an oxide or a nitride, it grew no metal, but nothing else either. For 7 precursors, its temperatures of decomposition were a mean 219 K from the published ones (42% of the absolute temperature; +162 K with its sign), or 120 K (23%; +40 K) if their carbon can become graphite, against 85 K for guessing their median. Many of the published ones are only upper bounds, and one is disputed. On the old cases, which are no test of the changes, it grew the metal in 19 of the 24 that did (RPBE in 4, and rev-vdW-DF2 in 2 if every adsorbate crowds every other), and wrongly in 3 of the 11 that didn't. It was off by 78 K (16%; +58 K) in 18 lowest reported temperatures of growth, against 47 K for guessing, and by 267 K (50%; +255 K) in 8 of decomposition, or 126 K (24%; +37 K) with graphite, against 86 K. Temperatures outside 50 to 650 °C count as those ends, and without graphite 9 of the 15 precursors didn't decompose below 650 °C. Most of the processes that grew the metal burn the ligands of Ru, Rh or Ir, and none confirms the model's growth from a chloride, or of a silicide or an aluminide.", "The model also missed our pass mark on published processes for Co, Cu, Ni, Pt, W and four nitrides, with no silicide or aluminide among them. They were listed beforehand, but the model was then changed after runs on closely related cycles, and a few weren't calculated. In rev-vdW-DF2 it grew the metal in 13 of 15 that did (7 if every adsorbate crowds every other, and 4 in RPBE), though two of those were only a Cu precursor's own decomposition. The count stayed at 13 until more of nitrogen's steps were added, which made it 14, but that came after these results had been seen, so the gain is no test. It grew the metal in just 2 of 12 more that had been set aside as poorer tests. It grew a conducting nitride in 2 of 10 that did, and only from 450 °C. Of 28 that gave an oxide, another nitride or nothing, it wrongly grew the conductor in 11 (4 with that crowding), and nothing in 14. With O₂ or O₃ as the only co-reactant, all 12 processes of Co, Cu, Ni and W really gave oxides, but it gave the metal in 7. It was off by a mean 122 K (23% of the absolute temperature; +89 K with its sign) in 11 lowest reported temperatures of growth, most of all on the nitrides, against 79 K for guessing their median. In 11 temperatures of decomposition, many only bounds and none on Cu or Ni, it was off by 264 K (51%; +264 K), or 135 K (26%; +84 K) with graphite, against 66 K. Those figures count as 650 °C the 2 that didn't grow below that, and the 7 that didn't decompose (1 with graphite).", "Against the tabulated enthalpies of 26 whole reactions of 12 precursors (halides, carbonyls and RuO₄), for each molecule of precursor, the mean absolute error was 1.57 eV (47% of the mean size) in rev-vdW-DF2, 1.59 (47%) in r²SCAN+rVV10, 1.94 (57%) in optB88-vdW and 1.76 (52%) in RPBE. Every one was too far uphill in every method, so the methods' spread doesn't show this error. VASP repeated three of them in all but RPBE, and was a further 0.05 to 0.36 eV uphill (2% to 13% of the error). In rev-vdW-DF2, 93 differences between them of over 0.3 eV (5.1 on average) were 15% off, and 95% had the right sign. So rev-vdW-DF2 missed our pass mark (0.5 eV and 15%). For 3 that burn two precursors' ligands, the mean absolute error was 5.53 eV (8.9% of the mean size) in rev-vdW-DF2, 4.46 (7.1%) in r²SCAN+rVV10, 5.67 (9.1%) in optB88-vdW and 4.88 (7.8%) in RPBE. So rev-vdW-DF2 missed our pass mark (the same).", "Against 15 barriers of small molecules on Ru, Rh, Ir and NiAl, derived from measurements (three are those of functionals that match molecular beams, one of them RPBE), the mean absolute error was 0.41 eV (46% of the mean size) in rev-vdW-DF2, 0.50 (55%) in r²SCAN+rVV10, 0.35 (39%) in optB88-vdW and 0.16 (18%) in RPBE. On average rev-vdW-DF2 put the 7 from the gas 0.56 eV (77%) too low, the 5 splittings on the surface 0.29 eV (31%) too low and the 3 recombinations 0.28 eV (22%) too high. In rev-vdW-DF2, 29 differences between them of over 0.2 eV (0.87 on average) were 58% off, and 86% had the right sign. So rev-vdW-DF2 missed our pass mark (0.2 eV and 25%, with differences under 50% off and 85% right in sign). RPBE met it. Trends between faces are barely tested. No measured case had a halogen, a precursor or a large ligand, or was on Mo or a silicide.", "Against 9 binding energies of H, O and small molecules on Ru, Rh and Ir, derived from measurements, the mean absolute error was 0.33 eV (29% of the mean size) in rev-vdW-DF2, 0.49 (43%) in r²SCAN+rVV10, 0.33 (29%) in optB88-vdW and 0.29 (25%) in RPBE. In rev-vdW-DF2, all of them were too strong. RPBE's error is mostly that of NH₃ and two alkanes, which it binds too weakly or not at all. In rev-vdW-DF2, 7 differences between them of over 0.2 eV (0.61 on average) were 25% off, and 100% had the right sign. So rev-vdW-DF2 missed our pass mark (0.2 eV and 25%, with differences under 50% off and 85% right in sign). Trends between faces are barely tested. No measured case had a halogen, a precursor or a large ligand, or was on Mo or a compound."], "this_network": {"fragments": 100, "steps": {"with a saddle": 190, "with no saddle on their lowest proposed path": 3, "with an estimated top": 2, "left out for want of a value": 1}, "layers": 17, "left_out": ["Ru(Me-amd)2* + O* → Ru(Me-amd)* + CH3NC(CH3)(O)NCH3*"]}, "how_steps_are_given": "Each functional's list is the reaction energy and the barrier (electronic, in eV), and log10 of the rate constant per second at 200, 300 and 400 °C. All are for the bare face, and count from reactants that lie apart, so crowding changes them. A rate is the constant times each reactant's coverage, and a landing's is for one site at its dose's pressure. The bonds and the prefactor are rev-vdW-DF2's, and the prefactor goes with the electronic barrier at 300 °C. The lists of fastest steps rank only scissions, chosen transfers and desorption, and not additions or most other reverse steps, which may be faster.", "cycle": {"simulation": "rev-vdW-DF2's at 325 °C", "outcome": "self-limited growth", "its last cycle's balance for each Ru atom, to two figures, without traces but with side reactions, which an endless supply of gas can make huge": "Ru(Me-amd)2(CO)2(g) + 3.6 O2(g) → Ru(s) + 3 CO2(g) + 4 HCN(g) + 3 CO(g) + 6.8 H2(g) + 0.2 H2O(g)", "route": "One closed route along that cycle's net flows, for one unit of Ru. Others run beside it, so its net reaction needn't be the balance.", "net": {"reaction": "Ru(Me-amd)2(CO)2(g) + 5 O2(g) → Ru(s) + 6 CO2(g) + 4 HCN(g) + 7 H2(g)", "electronic energy, and free energy at 200, 300 and 400 °C with each gas at 1 bar, in eV": {"rev-vdW-DF2": [-12.66, -20.97, -22.37, -23.79], "r²SCAN+rVV10": [-11.47, -19.79, -21.19, -22.61], "optB88-vdW": [-12.91, -21.23, -22.63, -24.04], "RPBE": [-13.94, -22.25, -23.65, -25.07]}, "agreement": "The functionals agree on the sign at 300 °C, where they differ by up to 2.46 eV, or 11% of its mean size.", "by_other_methods": {"about": "Enthalpy at 298 K, partly from measurement. The gases and the solid's free atoms are in each method, in Gaussians, with rev-vdW-DF2's vibrations. The atoms condense by their elements' measured enthalpies of sublimation (CRC Handbook, 2000), and a compound forms from its elements in rev-vdW-DF2. It has no spin–orbit coupling, whose lowering of a heavy atom would put deposition further downhill. No rate or simulation uses it. Against the tabulated enthalpies of 12 reductions of gaseous halides and oxides by H₂, the mean absolute error was 0.46 eV (20% of the mean size) in ωB97M-V, 0.55 (23%) in ωB97M(2) and 0.35 (15%) in CCSD(T). So ωB97M-V missed our pass mark (0.5 eV and 15%). On the 26 reactions by which the slabs' methods were checked, the mean absolute error was 0.72 eV (21% of the mean size) in ωB97M-V, 0.85 (25%) in ωB97M(2) and 0.32 (9.4%) in CCSD(T). On the 3 that burn ligands, the mean absolute error was 1.68 eV (2.7% of the mean size) in ωB97M-V, 1.68 (2.7%) in ωB97M(2) and 0.32 (2.1%) in CCSD(T) (on the 1 that gave a value). No scored case had Rh or Ir.", "enthalpy_at_25_°C_eV": {"CCSD(T)": -16.07, "ωB97M-V": -15.63, "ωB97M(2)": -15.39}}}, "doses": [{"dose": "Ru(Me-amd)2(CO)2", "sum": "Ru(Me-amd)2(CO)2(g) + 2 O* → Ru(s) + 2 CO2(g) + 4 HCN(g) + 7 H2(g) + 2 C2*", "steps": [{"step": "Ru(Me-amd)2(CO)2(g) → Ru(Me-amd)2(CO)2*", "rev-vdW-DF2": [-5.37, 0.0, 3.6, 3.6, 3.6], "r²SCAN+rVV10": [-6.16, 0.0, 3.6, 3.6, 3.6], "optB88-vdW": [-5.21, 0.0, 3.6, 3.6, 3.6], "RPBE": [-1.3, 0.0, 3.6, 3.5, 1.8]}, {"step": "Ru(Me-amd)2(CO)2* → Ru(Me-amd)2(CO)* + CO*", "note": "Its lowest proposed path had no saddle. Any further barrier is the height of a pose on that path over the lowest one.", "rev-vdW-DF2": [-0.94, 0.0, 13.0, 13.1, 13.1], "r²SCAN+rVV10": [-0.96, 0.0, 13.0, 13.1, 13.1], "optB88-vdW": [-0.87, 0.0, 13.0, 13.1, 13.1], "RPBE": [-1.05, 0.0, 13.0, 13.1, 13.1], "log10_prefactor": 13.1}, {"step": "Ru(Me-amd)2(CO)* → Ru(Me-amd)2* + CO*", "rev-vdW-DF2": [-0.59, 0.25, 10.6, 11.1, 11.4], "r²SCAN+rVV10": [-0.57, 0.25, 10.6, 11.1, 11.4], "optB88-vdW": [-0.44, 0.26, 10.6, 11.0, 11.4], "RPBE": [-0.38, 0.22, 10.9, 11.3, 11.6], "bonds_at_the_saddle": "Ru–C 2.80 Å", "log10_prefactor": 13.3}, {"step": "Ru(Me-amd)2* → Ru(CH3NC(CH3)NCH2)(Me-amd)* + H*", "rev-vdW-DF2": [-0.36, 0.68, 7.2, 8.2, 9.0], "r²SCAN+rVV10": [-0.44, 0.68, 7.2, 8.2, 9.0], "optB88-vdW": [-0.24, 0.75, 6.5, 7.6, 8.5], "RPBE": [-0.21, 0.77, 6.2, 7.4, 8.3], "bonds_at_the_saddle": "C–H 1.54 Å", "log10_prefactor": 14.2}, {"step": "Ru(CH3NC(CH3)NCH2)(Me-amd)* → Ru(Me-amd)* + CH3NC(CH3)NCH2*", "rev-vdW-DF2": [0.07, 1.18, 2.1, 4.3, 5.9], "r²SCAN+rVV10": [0.06, 1.28, 1.1, 3.5, 5.2], "optB88-vdW": [0.03, 1.09, 3.1, 5.1, 6.6], "RPBE": [-0.27, 0.91, 5.0, 6.8, 8.0], "bonds_at_the_saddle": "Ru–N 3.27 Å", "log10_prefactor": 14.7}, {"step": "Ru(Me-amd)* → Ru(CH3NC(CH2)NCH3)* + H*", "rev-vdW-DF2": [-0.35, 0.37, 10.3, 10.8, 11.1], "r²SCAN+rVV10": [-0.39, 0.39, 10.1, 10.6, 11.0], "optB88-vdW": [0.43, 9.7, 10.3, 10.7], "RPBE": [-0.34, 0.39, 10.2, 10.7, 11.0], "bonds_at_the_saddle": "C–H 1.45 Å", "log10_prefactor": 14.1}, {"step": "Ru(CH3NC(CH2)NCH3)* → Ru* + CH3NC(CH2)NCH3*", "rev-vdW-DF2": [-0.17, 0.76, 5.3, 6.7, 7.6], "r²SCAN+rVV10": [-0.16, 0.8, 4.8, 6.3, 7.3], "optB88-vdW": [-0.11, 0.8, 4.8, 6.3, 7.3], "RPBE": [-0.09, 0.89, 3.9, 5.5, 6.6], "bonds_at_the_saddle": "Ru–N 2.61 Å", "log10_prefactor": 13.3}, {"step": "CH3NC(CH2)NCH3* → CH3NC(CH2)NCH2* + H*", "rev-vdW-DF2": [-0.21, 0.6, 7.8, 8.7, 9.3], "r²SCAN+rVV10": [-0.27, 0.56, 8.2, 9.0, 9.6], "optB88-vdW": [-0.15, 0.7, 6.7, 7.8, 8.6], "RPBE": [-0.12, 0.73, 6.5, 7.6, 8.4], "bonds_at_the_saddle": "C–H 1.52 Å", "log10_prefactor": 14.0}, {"step": "CH3NC(CH2)NCH2* → CH3NC(CH2)NCH* + H*", "rev-vdW-DF2": [-0.29, 0.47, 9.6, 10.2, 10.7], "r²SCAN+rVV10": [-0.44, 0.42, 10.1, 10.6, 11.0], "optB88-vdW": [-0.18, 0.56, 8.6, 9.4, 10.0], "RPBE": [-0.23, 0.55, 8.6, 9.4, 10.0], "bonds_at_the_saddle": "C–H 1.66 Å", "log10_prefactor": 14.3}, {"step": "CH3NC(CH3)NCH2* → CH3NC(CH3)NCH* + H*", "rev-vdW-DF2": [-0.56, 0.24, 11.1, 11.4, 11.7], "r²SCAN+rVV10": [-0.62, 0.26, 11.0, 11.3, 11.6], "optB88-vdW": [-0.52, 0.27, 10.8, 11.2, 11.5], "RPBE": [-0.54, 0.25, 11.1, 11.4, 11.6], "bonds_at_the_saddle": "C–H 1.56 Å", "log10_prefactor": 13.6}, {"step": "CH3NC(CH2)NCH* → CH3NCCH2* + HCN*", "rev-vdW-DF2": [-0.98, 0.51, 8.6, 9.5, 10.1], "r²SCAN+rVV10": [-0.99, 0.63, 7.4, 8.5, 9.3], "optB88-vdW": [-0.99, 0.51, 8.7, 9.5, 10.2], "RPBE": [-0.98, 0.52, 8.6, 9.5, 10.1], "bonds_at_the_saddle": "N–C 1.83 Å", "log10_prefactor": 14.0}, {"step": "CH3NC(CH3)NCH* → CH3CNCH3* + HCN*", "rev-vdW-DF2": [-0.47, 0.59, 6.9, 7.9, 8.6], "r²SCAN+rVV10": [-0.55, 0.57, 7.1, 8.1, 8.7], "optB88-vdW": [-0.42, 0.65, 6.3, 7.3, 8.1], "RPBE": [-0.24, 0.83, 4.3, 5.7, 6.8], "bonds_at_the_saddle": "N–C 1.92 Å", "log10_prefactor": 13.1}, {"step": "CH3CNCH3* → CH3NCCH2* + H*", "rev-vdW-DF2": [-0.29, 0.42, 9.5, 10.1, 10.5], "r²SCAN+rVV10": [-0.4, 0.39, 9.9, 10.4, 10.8], "optB88-vdW": [-0.2, 0.51, 8.6, 9.3, 9.9], "RPBE": [-0.13, 0.53, 8.4, 9.2, 9.7], "bonds_at_the_saddle": "C–H 1.58 Å", "log10_prefactor": 13.8}, {"step": "CH3NCCH2* → CH3NCCH* + H*", "times": "2", "rev-vdW-DF2": [-0.29, 0.45, 9.8, 10.4, 10.8], "r²SCAN+rVV10": [-0.4, 0.45, 9.8, 10.4, 10.8], "optB88-vdW": [-0.14, 0.56, 8.6, 9.4, 10.0], "RPBE": [-0.2, 0.51, 9.2, 9.9, 10.4], "bonds_at_the_saddle": "C–H 1.57 Å", "log10_prefactor": 14.4}, {"step": "CH3NCCH* → CH2NCCH* + H*", "times": "2", "rev-vdW-DF2": [-0.01, 0.74, 6.0, 7.1, 8.0], "r²SCAN+rVV10": [-0.06, 0.73, 6.1, 7.2, 8.0], "optB88-vdW": [0.05, 0.8, 5.4, 6.6, 7.5], "RPBE": [0.15, 0.87, 4.6, 6.0, 7.0], "bonds_at_the_saddle": "C–H 1.53 Å", "log10_prefactor": 13.6}, {"step": "CH2NCCH* → CHCNCH* + H*", "times": "2", "rev-vdW-DF2": [0.11, 0.74, 7.0, 8.1, 8.9], "r²SCAN+rVV10": [0.0, 0.72, 7.2, 8.3, 9.1], "optB88-vdW": [0.18, 0.77, 6.6, 7.8, 8.6], "RPBE": [0.17, 0.72, 7.1, 8.2, 9.0], "bonds_at_the_saddle": "C–H 1.58 Å", "log10_prefactor": 14.6}, {"step": "CHCNCH* → CHNC* + CH*", "times": "2", "rev-vdW-DF2": [-0.91, 0.69, 6.1, 7.4, 8.2], "r²SCAN+rVV10": [-1.01, 0.7, 6.0, 7.3, 8.2], "optB88-vdW": [-0.78, 0.78, 5.2, 6.6, 7.6], "RPBE": [-0.79, 0.66, 6.4, 7.6, 8.5], "bonds_at_the_saddle": "C–C 1.84 Å", "log10_prefactor": 13.4}, {"step": "CHNC* → CN* + CH*", "times": "2", "rev-vdW-DF2": [-1.52, 0.33, 9.9, 10.5, 10.9], "r²SCAN+rVV10": [-1.68, 0.32, 10.0, 10.6, 11.0], "optB88-vdW": [-1.51, 0.32, 10.0, 10.6, 11.0], "RPBE": [-1.55, 0.3, 10.3, 10.8, 11.2], "bonds_at_the_saddle": "N–C 1.83 Å", "log10_prefactor": 13.4}, {"step": "CO* + O* → CO2*", "times": "2", "rev-vdW-DF2": [1.28, 1.52, -3.3, -0.5, 1.5], "r²SCAN+rVV10": [1.24, 1.58, -4.0, -1.0, 1.0], "optB88-vdW": [1.27, 1.46, -2.7, 0.1, 2.0], "RPBE": [1.4, 1.51, -3.2, -0.4, 1.6], "bonds_at_the_saddle": "C–O 1.68 Å", "log10_prefactor": 12.9}, {"step": "CO2* → CO2(g)", "times": "2", "rev-vdW-DF2": [0.86, 0.86, 7.4, 9.0, 10.1], "r²SCAN+rVV10": [1.14, 1.14, 4.4, 6.5, 8.0], "optB88-vdW": [0.79, 0.79, 8.1, 9.6, 10.6], "RPBE": [-0.15, 0.0, 13.0, 13.1, 13.1], "log10_prefactor": 16.5}, {"step": "CH* → C* + H*", "times": "2", "rev-vdW-DF2": [-0.12, 0.9, 5.1, 6.6, 7.6], "r²SCAN+rVV10": [-0.23, 0.88, 5.3, 6.8, 7.8], "optB88-vdW": [-0.03, 1.01, 4.0, 5.7, 6.8], "RPBE": [-0.03, 0.97, 4.4, 6.0, 7.1], "bonds_at_the_saddle": "C–H 1.47 Å", "log10_prefactor": 14.5}, {"step": "CH* + C* → CHC*", "times": "2", "rev-vdW-DF2": [1.05, 1.58, -3.8, -0.8, 1.3], "r²SCAN+rVV10": [1.2, 1.72, -5.2, -2.0, 0.2], "optB88-vdW": [0.97, 1.55, -3.5, -0.6, 1.4], "RPBE": [0.96, 1.52, -3.1, -0.3, 1.7], "bonds_at_the_saddle": "C–C 1.92 Å", "log10_prefactor": 13.1}, {"step": "CHC* → C2* + H*", "times": "2", "rev-vdW-DF2": [0.4, 1.44, -0.4, 2.0, 3.7], "r²SCAN+rVV10": [1.44, -0.4, 2.0, 3.7], "optB88-vdW": [0.47, 1.51, -1.2, 1.3, 3.1], "RPBE": [0.49, 1.49, -1.0, 1.5, 3.3], "bonds_at_the_saddle": "C–H 1.46 Å", "log10_prefactor": 14.6}, {"step": "CN* + H* → HCN*", "times": "2", "rev-vdW-DF2": [0.34, 0.84, 4.1, 5.6, 6.8], "r²SCAN+rVV10": [0.49, 0.92, 3.2, 5.0, 6.2], "optB88-vdW": [0.28, 0.84, 4.1, 5.7, 6.8], "RPBE": [0.34, 0.85, 4.0, 5.6, 6.7], "bonds_at_the_saddle": "C–H 1.44 Å", "log10_prefactor": 13.0}, {"step": "HCN* → HCN(g)", "times": "4", "rev-vdW-DF2": [2.44, 2.44, -8.7, -4.2, -1.1], "r²SCAN+rVV10": [2.66, 2.66, -11.1, -6.2, -2.8], "optB88-vdW": [2.3, 2.3, -7.2, -3.0, 0.0], "RPBE": [1.6, 1.6, 0.3, 3.2, 5.2], "log10_prefactor": 17.2}, {"step": "2 H* → H2*, with no saddle by assumption", "times": "7", "note": "Many starts of H2* fell apart as they relaxed on the learned potential PET-MAD, so the simulation lets it split and rejoin with no saddle, beside any path that has one. DFT didn't test that.", "reaction_energy_eV": {"rev-vdW-DF2": 0.81, "r²SCAN+rVV10": 0.92, "optB88-vdW": 0.74, "RPBE": 0.74}}, {"step": "H2* → H2(g)", "times": "7", "rev-vdW-DF2": [0.53, 0.53, 9.0, 9.9, 10.5], "r²SCAN+rVV10": [0.68, 0.68, 7.4, 8.6, 9.4], "optB88-vdW": [0.47, 0.47, 9.6, 10.4, 10.9], "RPBE": [0.32, 0.32, 11.3, 11.8, 12.1], "log10_prefactor": 14.6}, {"step": "Ru* → Ru(s)", "reaction_energy_eV": {"rev-vdW-DF2": -0.82, "r²SCAN+rVV10": -0.86, "optB88-vdW": -0.75, "RPBE": -0.7}}]}, {"dose": "O2", "sum": "5 O2(g) + 2 C2* → 4 CO2(g) + 2 O*", "steps": [{"step": "O2(g) → O2*", "times": "5", "rev-vdW-DF2": [-2.42, 0.0, 5.2, 5.1, 5.1], "r²SCAN+rVV10": [-2.37, 0.0, 5.2, 5.1, 5.1], "optB88-vdW": [-2.47, 0.0, 5.2, 5.1, 5.1], "RPBE": [-1.76, 0.0, 5.2, 5.1, 5.1]}, {"step": "O2* → 2 O*, with no saddle by assumption", "times": "5", "note": "Many starts of O2* fell apart as they relaxed on the learned potential PET-MAD, so the simulation lets it split and rejoin with no saddle, beside any path that has one. DFT didn't test that.", "reaction_energy_eV": {"rev-vdW-DF2": -3.86, "r²SCAN+rVV10": -4.11, "optB88-vdW": -3.81, "RPBE": -3.61}}, {"step": "C2* + O* → CCO*", "times": "2", "rev-vdW-DF2": [0.18, 1.66, -4.6, -1.5, 0.6], "r²SCAN+rVV10": [0.36, 1.82, -6.3, -2.9, -0.6], "optB88-vdW": [0.07, 1.6, -3.9, -1.0, 1.1], "RPBE": [-0.18, 1.67, -4.7, -1.6, 0.6], "bonds_at_the_saddle": "C–O 1.85 Å", "log10_prefactor": 13.1}, {"step": "CCO* → CO* + C*", "times": "2", "rev-vdW-DF2": [-0.98, 0.49, 8.1, 8.9, 9.5], "r²SCAN+rVV10": [-1.14, 0.44, 8.6, 9.3, 9.8], "optB88-vdW": [-0.84, 0.61, 6.8, 7.8, 8.6], "RPBE": [-0.78, 0.59, 7.0, 8.0, 8.7], "bonds_at_the_saddle": "C–C 1.67 Å", "log10_prefactor": 13.2}, {"step": "C* + O* → CO*", "times": "2", "rev-vdW-DF2": [0.78, 2.29, -10.9, -6.7, -3.7], "r²SCAN+rVV10": [0.95, 2.45, -12.6, -8.1, -4.9], "optB88-vdW": [0.69, 2.28, -10.8, -6.6, -3.6], "RPBE": [0.52, 2.25, -10.5, -6.4, -3.4], "bonds_at_the_saddle": "C–O 1.76 Å", "log10_prefactor": 13.4}, {"step": "CO* + O* → CO2*", "times": "4", "values": "as above"}, {"step": "CO2* → CO2(g)", "times": "4", "values": "as above"}]}]}, "competing_reactions": {"fastest_steps_of_each_reactant_and_ligand": {"Ru(Me-amd)2(CO)2*": [{"step": "Ru(Me-amd)2(CO)2* → Ru(Me-amd)2(CO)* + CO*", "values": "as above"}, {"step": "Ru(Me-amd)2(CO)2* → Ru(CH3NC(CH2)NCH3)(Me-amd)(CO)2* + H*", "rev-vdW-DF2": [-0.53, 11.3, 11.6, 11.9], "r²SCAN+rVV10": [-0.73, 0.27, 11.7, 12.0, 12.2], "optB88-vdW": [-0.32, 0.41, 10.2, 10.7, 11.1], "RPBE": [-0.1, 0.39, 10.4, 10.9, 11.3], "bonds_at_the_saddle": "C–H 1.40 Å", "log10_prefactor": 14.4}, {"step": "Ru(Me-amd)2(CO)2* → Ru(Me-amd)(CO)2* + Me-amd*", "rev-vdW-DF2": [-1.23, 0.22, 11.0, 11.4, 11.7], "r²SCAN+rVV10": [-1.27, 0.21, 11.2, 11.5, 11.8], "optB88-vdW": [-1.12, 0.23, 11.0, 11.4, 11.7], "RPBE": [-1.43, 0.18, 11.5, 11.8, 12.0], "bonds_at_the_saddle": "Ru–N 2.71 Å", "log10_prefactor": 13.4}, {"step": "Ru(Me-amd)2(CO)2* → Ru(Me-amd)2(CO)2(g)", "rev-vdW-DF2": [5.37, 5.37, -32.7, -22.6, -15.6], "r²SCAN+rVV10": [6.16, 6.16, -41.1, -29.6, -21.5], "optB88-vdW": [5.21, 5.21, -31.0, -21.2, -14.4], "RPBE": [1.3, 1.3, 10.7, 13.1, 13.1], "log10_prefactor": 24.6}], "O2*": [{"step": "O2* → 2 O*", "note": "Its lowest proposed path had no saddle. Any further barrier is the height of a pose on that path over the lowest one.", "rev-vdW-DF2": [-3.86, 0.0, 13.0, 13.1, 13.1], "r²SCAN+rVV10": [-4.11, 0.0, 13.0, 13.1, 13.1], "optB88-vdW": [-3.81, 0.0, 13.0, 13.1, 13.1], "RPBE": [-3.61, 0.0, 13.0, 13.1, 13.1], "log10_prefactor": 13.1}, {"step": "O2* → O2(g)", "rev-vdW-DF2": [2.42, 2.42, -9.1, -4.7, -1.7], "r²SCAN+rVV10": [2.37, 2.37, -8.6, -4.3, -1.3], "optB88-vdW": [2.47, 2.47, -9.6, -5.1, -2.0], "RPBE": [1.76, 1.76, -2.1, 1.1, 3.3], "log10_prefactor": 16.6}], "Me-amd*": [{"step": "Me-amd* → CH3NC(CH2)NCH3* + H*", "rev-vdW-DF2": [-0.18, 0.63, 7.6, 8.5, 9.1], "r²SCAN+rVV10": [-0.24, 0.64, 7.5, 8.4, 9.1], "optB88-vdW": [-0.06, 0.76, 6.3, 7.4, 8.2], "RPBE": [0.03, 0.82, 5.6, 6.9, 7.8], "bonds_at_the_saddle": "C–H 1.42 Å", "log10_prefactor": 14.1}, {"step": "Me-amd* → CH3NC(CH3)NCH2* + H*", "rev-vdW-DF2": [-0.33, 0.66, 7.1, 8.1, 8.8], "r²SCAN+rVV10": [-0.37, 0.66, 7.1, 8.1, 8.8], "optB88-vdW": [-0.25, 0.76, 6.0, 7.2, 8.1], "RPBE": [-0.38, 0.79, 5.7, 6.9, 7.8], "bonds_at_the_saddle": "C–H 1.46 Å", "log10_prefactor": 13.9}, {"step": "Me-amd* + O* → CH3NC(CH2)NCH3* + OH*", "rev-vdW-DF2": [0.41, 1.31, -0.3, 1.9, 3.5], "r²SCAN+rVV10": [0.37, 1.31, -0.3, 1.9, 3.5], "optB88-vdW": [0.49, 1.28, 0.0, 2.2, 3.7], "RPBE": [0.63, 1.45, -1.9, 0.6, 2.4], "bonds_at_the_saddle": "C–H 1.52 Å, H–O 1.14 Å", "log10_prefactor": 13.4}], "CO*": [{"step": "CO* → C* + O*", "rev-vdW-DF2": [-0.78, 1.51, -3.3, -0.5, 1.4], "r²SCAN+rVV10": [-0.95, 1.5, -3.2, -0.5, 1.4], "optB88-vdW": [-0.69, 1.59, -4.1, -1.3, 0.8], "RPBE": [-0.52, 1.73, -5.6, -2.5, -0.3], "bonds_at_the_saddle": "C–O 1.76 Å", "log10_prefactor": 12.7}, {"step": "CO* → CO(g)", "rev-vdW-DF2": [2.19, 2.19, -6.9, -2.9, -0.2], "r²SCAN+rVV10": [2.37, 2.37, -8.8, -4.5, -1.5], "optB88-vdW": [2.07, 2.07, -5.6, -1.8, 0.7], "RPBE": [1.63, 1.63, -0.9, 2.0, 4.0], "log10_prefactor": 16.3}]}, "the_precursor_alone": {"about": "One dose and purge of the precursor on the clean face at 400 °C, in rev-vdW-DF2's simulation.", "gases_given_off_less_taken_up_per_nm2": {"H2(g)": 23, "HCN(g)": 13, "CO(g)": 6.7, "Ru(Me-amd)2(CO)2(g)": -3.3}, "left_on_each_nm2": {"C2*": 6.0, "C*": 1.3, "CHC*": 0.058}, "one_of_its_routes": "Ru(Me-amd)2(CO)2(g) → Ru(s) + 4 HCN(g) + 2 CO(g) + 7 H2(g) + 2 C2*", "steps": [{"step": "Ru(Me-amd)2(CO)2(g) → Ru(Me-amd)2(CO)2*", "values": "as above"}, {"step": "Ru(Me-amd)2(CO)2* → Ru(Me-amd)2(CO)* + CO*", "values": "as above"}, {"step": "Ru(Me-amd)2(CO)* → Ru(Me-amd)2* + CO*", "values": "as above"}, {"step": "Ru(Me-amd)2* → Ru(CH3NC(CH3)NCH2)(Me-amd)* + H*", "values": "as above"}, {"step": "Ru(CH3NC(CH3)NCH2)(Me-amd)* → Ru(Me-amd)* + CH3NC(CH3)NCH2*", "values": "as above"}, {"step": "Ru(Me-amd)* → Ru(CH3NC(CH2)NCH3)* + H*", "values": "as above"}, {"step": "Ru(CH3NC(CH2)NCH3)* → Ru* + CH3NC(CH2)NCH3*", "values": "as above"}, {"step": "CH3NC(CH2)NCH3* → CH3NC(CH2)NCH2* + H*", "values": "as above"}, {"step": "CH3NC(CH2)NCH2* → CH3NC(CH2)NCH* + H*", "values": "as above"}, {"step": "CH3NC(CH3)NCH2* → CH3NC(CH3)NCH* + H*", "values": "as above"}, {"step": "CH3NC(CH2)NCH* → CH3NCCH2* + HCN*", "values": "as above"}, {"step": "CH3NC(CH3)NCH* → CH3CNCH3* + HCN*", "values": "as above"}, {"step": "CH3CNCH3* → CH3NCCH2* + H*", "values": "as above"}, {"step": "CH3NCCH2* → CH3NCCH* + H*", "times": "2", "values": "as above"}, {"step": "CH3NCCH* → CH2NCCH* + H*", "times": "2", "values": "as above"}, {"step": "CH2NCCH* → CHCNCH* + H*", "times": "2", "values": "as above"}, {"step": "CHCNCH* → CHNC* + CH*", "times": "2", "values": "as above"}, {"step": "CHNC* → CN* + CH*", "times": "2", "values": "as above"}, {"step": "CO* → CO(g)", "times": "2", "values": "as above"}, {"step": "CH* → C* + H*", "times": "2", "values": "as above"}, {"step": "CH* + C* → CHC*", "times": "2", "values": "as above"}, {"step": "CHC* → C2* + H*", "times": "2", "values": "as above"}, {"step": "CN* + H* → HCN*", "times": "2", "values": "as above"}, {"step": "HCN* → HCN(g)", "times": "4", "values": "as above"}, {"step": "2 H* → H2*, with no saddle by assumption", "times": "7", "values": "as above"}, {"step": "H2* → H2(g)", "times": "7", "values": "as above"}, {"step": "Ru* → Ru(s)", "values": "as above"}]}, "by_thermodynamics": {"about": "Each reactant's most favourable overall reaction by itself or with the film, whatever its rate, among the calculated solids and this network's gases, by rev-vdW-DF2's free energy at 300 °C.", "Ru(Me-amd)2(CO)2": {"reaction": "Ru(Me-amd)2(CO)2(g) → Ru(s) + 9/2 C(s) + CO2(g) + 2 N2(g) + 9/2 CH4(g)", "electronic energy, and free energy at 200, 300 and 400 °C with each gas at 1 bar, in eV": {"rev-vdW-DF2": [-3.36, -7.7, -8.5, -9.28], "r²SCAN+rVV10": [-3.4, -7.74, -8.54, -9.33], "optB88-vdW": [-3.38, -7.72, -8.52, -9.3], "RPBE": [-4.24, -8.58, -9.38, -10.17]}, "agreement": "The functionals agree on the sign at 300 °C, where they differ by up to 0.88 eV, or 10% of its mean size."}, "O2": {"reaction": "Ru(s) + O2(g) → RuO2(s)", "electronic energy, and free energy at 200, 300 and 400 °C with each gas at 1 bar, in eV": {"rev-vdW-DF2": [-3.52, -2.56, -2.37, -2.18], "r²SCAN+rVV10": [-3.73, -2.77, -2.58, -2.4], "optB88-vdW": [-3.79, -2.83, -2.64, -2.45], "RPBE": [-2.5, -1.54, -1.35, -1.16]}, "agreement": "The functionals agree on the sign at 300 °C, where they differ by up to 1.29 eV, or 58% of its mean size."}}, "decomposition_in_the_gas": {"method": "Single points in Gaussian bases in our DFT code, on PBE0-D3(BJ) structures, for the single steps that a search with the learned potential OrbMol-v2 found likeliest. Saddles have transition-state theory's rates, and bonds that break without one a ceiling, from rejoining at every collision. The rates are for 10 Pa of the vapour in 100 Pa of N2, and are forward ones alone, so less is lost where the products rejoin. Surfaces, chains and routes of several steps aren't counted, and can be far faster. Against 5 measured rates of silanes' and aluminium alkyls' eliminations at high pressure, the rates were off by a mean factor of 18.1 in ωB97M-V, 19.8 in PBE0-D3(BJ) and 86.0 in r²SCAN-D4. As free-energy barriers, in ωB97M-V, 8 differences between them of over 0.2 eV (0.68 on average) were 29% off, and 100% had the right sign. So ωB97M-V missed our pass mark (tenfold, with differences under 50% off and 85% right in sign). No transition metal's rate was checked, nor the slowing at low pressure. These rates aren't in the simulation.", "Ru(Me-amd)2(CO)2": {"fastest_at_400_°C": "Ru(Me-amd)2(CO)2 → Ru(Me-amd)2(CO) + CO", "log10 of a ceiling on the calculated channels' forward rate per second at 200, 300 and 400 °C": {"ωB97M-V": [0.5, 3.6, 5.7], "PBE0-D3(BJ)": [-1.7, 1.6, 4.0], "r²SCAN-D4": [-1.7, 2.1, 3.8], "ωB97M(2)": [-1.5, 2.0, 4.4], "CCSD(T)": [-0.5, 2.7, 5.0]}}, "O2": {"fastest_at_400_°C": "O2 → 2 O", "log10 of a ceiling on the calculated channels' forward rate per second at 200, 300 and 400 °C": {"ωB97M-V": [-48.3, -38.7, -32.0], "PBE0-D3(BJ)": [-49.1, -39.4, -32.5], "r²SCAN-D4": [-51.4, -41.2, -34.1], "ωB97M(2)": [-47.9, -38.4, -31.7], "CCSD(T)": [-45.8, -36.6, -30.2]}}}}, "simulated_growth": {"about": "Simulated every 25 °C. Growth is the metal's atoms a nm² in the last cycle, and counts from 0.15. It's unlimited, as in chemical vapour deposition, if it's over 30 or if a dose of the precursor by itself still deposits over a quarter as much after 200 to 1,900 s of it, on the shared steps, which lack any traps or routes that this cycle's add. That deposit may then still be changing, by tenfold or more. What one reactant deposits otherwise is named at about that share, and etching is a net loss of the metal. Such rates assume an endless supply of gas. Self-limited growth needn't be saturated, since the cycle may clear the residues that stop a reactant by itself. A window is where growth is self-limited, the metal's share of the deposit is within 9 at.% of the film's, the precursor doesn't go on depositing with its residues, and no foreign solid is named. One is named only if it's favoured at the end of every dose (in unlimited growth, of the precursor's), among the elements and the incomplete set of compounds, nearly all binary, that were calculated. The face also has to hold over one atom a nm² of each of its foreign elements, even if only in whole ligands, so a solid may be favoured within a window too. Of several, the one that gains most for each of its atoms is named, though another may be more stable. All four functionals put every checked deposition from a halide, a carbonyl or RuO4 too far uphill, by about half of its enthalpy's mean size, so a lack of growth, or etching, may be false even where they agree.", "doubt": "As the precursor lands, a ligand already lets go of much of its hold on the metal, so its binding includes that, and its first barriers aren't those of the whole molecule. Whether a search finds such a form is partly chance, and can make similar precursors' binding differ by over 2 eV. The precursor's carbon has no sink in the model's main runs, so any that stays shuts the face, and limits the growth by assumption. A lack of deposition by the precursor alone, or a window's upper end, is therefore no sign that it's stable. In the other limit, if its carbon can also become graphite with no barrier, which may be too easy, the precursor alone first goes on depositing at 125 °C in rev-vdW-DF2. Only bare C atoms and chains become graphite, so any other fragments can jam the face, and delay that by over 100 K. RuO3 leaves as fast as its vapour pressure in the model allows at 625 to 650 °C in r²SCAN+rVV10. That rate is an upper bound, and the pressure can be several powers of ten off, so any etching, onset or end of growth there is unsure. Up to 400 °C the film is etched as RuO4 in only some functionals (350 to 400 °C in RPBE), so that may be their error. Near or below the simulated amounts of O*, DFT's layers rebuild the face or react, so their saturation is unsure, and a real face may go on reacting. Whether rev-vdW-DF2 has a window rests on which adsorbates are assumed to crowd each other.", "rev-vdW-DF2": {"outcomes": {"50 to 200 °C": "no growth of Ru, with solid RuO2 favoured", "225 to 625 °C": "self-limited growth", "650 °C": "etching"}, "°C": [100, 150, 200, 250, 300, 350, 400], "Ru in a cycle": [0, 0, 0, 3.8, 5.2, 5.7, 5.5], "Ru from the precursor alone, with no sink for its carbon": [0.015, 0, 0, 0, 0, 0, 0], "Ru from the precursor alone, if its residues can form solids, and its carbon graphite, with no barrier": [0.049, 1.7, 23, 120, 560, 2300, 7700], "earlier_cycles_that_did_grow_where_the_last_doesn't,_if_ten_or_more": {"200 °C": 17}, "C left in broken ligands by its first dose": [8.9, 9.7, 14, 15, 15, 14, 13], "at_200_°C_where_the_cycles_give_no_growth": {"left_on_each_nm2": {"O*": 14, "NO*": 3.2, "CN*": 2.8, "Ru(CH3NC(CH2)NCH3)(Me-amd)*": 0.28}, "most_limiting_step": "The face is still slowly filling with O, of which the doses remove less than they bring."}}, "r²SCAN+rVV10": {"outcomes": {"50 to 250 °C": "no growth of Ru, with solid RuO2 favoured", "275 to 650 °C": "self-limited growth"}, "°C": [100, 150, 200, 250, 300, 350, 400], "Ru in a cycle": [0, 0, 0, 0.014, 4.1, 5.7, 5.8], "Ru from the precursor alone, with no sink for its carbon": [0, 0.011, 0, 0, 0, 0, 0], "Ru from the precursor alone, if its residues can form solids, and its carbon graphite, with no barrier": [0, 0.053, 2.1, 27, 94, 240, 2000], "still_changing_in_the_last_cycle": "275 °C", "earlier_cycles_that_did_grow_where_the_last_doesn't,_if_ten_or_more": {"250 °C": 42}, "C left in broken ligands by its first dose": [8.9, 8.8, 11, 14, 15, 15, 14], "at_250_°C_where_the_cycles_give_no_growth": {"left_on_each_nm2": {"O*": 14, "CN*": 3.4, "NO*": 2.0, "N*": 0.72}, "most_limiting_step": "HCN* → HCN(g), in the dose and purge of Ru(Me-amd)2(CO)2. Its barrier on the bare face is 2.66 eV. Made ten times faster both ways, it raises the growth a few cycles later from 0.014 to 2.6, the most of 2 tried that pile up no residue. Over the last 20 of 200 more cycles the mean growth is 3 with that haste, and 0.015 without."}}, "optB88-vdW": {"outcomes": {"50 to 200 °C": "no growth of Ru, with solid RuO2 favoured", "225 to 625 °C": "self-limited growth", "650 °C": "etching"}, "°C": [100, 150, 200, 250, 300, 350, 400], "Ru in a cycle": [0, 0, 0, 4.0, 5.5, 5.7, 5.6], "Ru from the precursor alone, with no sink for its carbon": [0.012, 0, 0, 0, 0, 0, 0], "Ru from the precursor alone, if its residues can form solids, and its carbon graphite, with no barrier": [0.063, 2.7, 32, 400, 3200, 17000, 55000], "earlier_cycles_that_did_grow_where_the_last_doesn't,_if_ten_or_more": {"200 °C": 42}, "C left in broken ligands by its first dose": [9.2, 11, 15, 15, 15, 14, 14], "at_200_°C_where_the_cycles_give_no_growth": {"left_on_each_nm2": {"O*": 14, "CN*": 2.0, "NO*": 1.8, "Ru(CH3NC(CH2)NCH3)(Me-amd)*": 0.73}, "most_limiting_step": "The face is still slowly filling with C, of which the doses remove less than they bring."}}, "RPBE": {"outcomes": {"50 to 250 °C": "no growth of Ru, with solid RuO2 favoured", "275 to 325 °C": "no growth of Ru", "350 to 650 °C": "etching"}, "°C": [100, 150, 200, 250, 300, 350, 400], "Ru in a cycle": [0, 0, 0, -0.016, -0.085, -0.15, -0.41], "Ru from the precursor alone, with no sink for its carbon": [0, 0.0063, 0, 0, 0, 0, 0], "Ru from the precursor alone, if its residues can form solids, and its carbon graphite, with no barrier": [0, 0.0067, 0, 0, 0, 0, 0], "C left in broken ligands by its first dose": [4.0, 4.0, 4.7, 4.1, 3.3, 2.6, 1.8], "at_325_°C_where_the_cycles_give_no_growth": {"left_on_each_nm2": {"O*": 8.8, "N*": 2.0}}}, "rev-vdW-DF2, if every adsorbate crowds every other": {"50 to 100 °C": "no growth of Ru, with solid RuO2 favoured", "125 to 225 °C": "no growth of Ru, with solid C favoured", "250 to 275 °C": "no growth of Ru, with solid RuO2 favoured", "300 to 325 °C": "self-limited growth, with solid C favoured", "350 to 475 °C": "no growth of Ru, with solid RuO2 favoured", "500 °C": "etching, with solid RuO2 favoured", "525 to 650 °C": "etching"}}, "one_simulated_cycle": {"about": "Cycle 6 of rev-vdW-DF2's simulation at 325 °C, on each nm². Only the largest amounts are given.", "doses": [{"dose": "Ru(Me-amd)2(CO)2", "gases_given_off_less_taken_up": {"H2(g)": 39, "HCN(g)": 23, "CO(g)": 17, "Ru(Me-amd)2(CO)2(g)": -5.7, "CO2(g)": 3.3, "H2O(g)": 0.45}, "left_after_its_purge": {"C2*": 5.1, "CHC*": 1.4, "C*": 0.9, "CH*": 0.052}}, {"dose": "O2", "gases_given_off_less_taken_up": {"O2(g)": -21, "CO2(g)": 14, "H2O(g)": 0.72, "H2(g)": 0.009}, "left_after_its_purge": {"O*": 13}}]}, "simulated_window_up_to_400_°C": {"rev-vdW-DF2": "225 to 400 °C", "r²SCAN+rVV10": "275 to 400 °C", "optB88-vdW": "225 to 400 °C", "RPBE": "none", "agreement": "The functionals disagree on whether there is one.", "rev-vdW-DF2, if every adsorbate crowds every other": "none", "rev-vdW-DF2, if the steps whose tops weren't found have no barrier": "225 to 400 °C", "what the precursor's own deposition leaves of each window if its carbon can also become graphite with no barrier": {"rev-vdW-DF2": "none", "r²SCAN+rVV10": "none", "optB88-vdW": "none"}, "caveat": "Within rev-vdW-DF2's window, a long dose of the precursor by itself favours solid C. It might go on decomposing on that solid, which the model can't show, so a real window may end far lower.", "solids_within_a_cycle": "At 325 °C rev-vdW-DF2 favours solid C after Ru(Me-amd)2(CO)2, by 0.78 eV an atom; and RuO2 after O2, by 0.66 eV an atom. The model keeps such atoms on top, for another dose to remove, so a real film may be less pure, or that solid."}}